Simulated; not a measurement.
{"formula": "SnB4O7", "space_group": "Pmn2_1", "property": "Pockels effect", "method": {"name": "r²SCAN perturbation theory for χ⁽²⁾, the Raman tensors, the Born charges and the vibrations at Γ, in a clamped cell at 0 K and at low optical frequency", "program": "The DFT code, with our own scripts for combining those by Veithen, Gonze and Ghosez's formula", "known_error": "In our tests on ten bulk crystals with gaps over 1.5 eV in r²SCAN, a main entry was typically 16% from the measured one and 0.6 to 1.3 times it, but three or four times off against films of AlN and GaN, and other entries were rougher."}, "notes": ["r is in Voigt's notation, with x, y and z along a, b and c. Symmetry gives the entries that aren't listed, and all change sign in the inverted crystal.", "Each largest value is over all polarisations of the light and directions of the field. The field's sense, which isn't given, is the one that makes r positive, and its parts' signs follow that.", "A field E changes the refractive index n by −n³rE/2.", "Where a cation has a lone pair, as Pb, Bi and Sn can, r²SCAN can greatly overstate the polar distortion, as it did in PbTiO₃ and Sn₂P₂S₆.", "The values leave out spin–orbit coupling.", "The remaining notes are on the crystal's structure and ground state.", "The measured crystal that matches it was made under high pressure, and may be only metastable at normal pressure.", "The gap in r²SCAN is typically 20 to 30% too narrow, by our tests."], "values": {"largest_r_pm_per_V": 7.3, "largest_n3r_pm_per_V": 52.2, "largest_n3r_over_the_permittivity_along_the_field_pm_per_V": 2.76, "of_the_largest_r": {"light_polarised": "at θ = 35° from z and φ = 90° from x", "field": "at θ = 52° from z and φ = 90° from x", "electrons_part_pm_per_V": 0.47, "ions_part_pm_per_V": 6.83, "clamped_permittivity_along_the_field": 23.1, "vibrations_that_give_most": [{"frequency_cm-1": 72, "part_pm_per_V": 3.26, "kinetic_energy": "73% on Sn and 20% on O"}, {"frequency_cm-1": 135, "part_pm_per_V": 2.35, "kinetic_energy": "59% on Sn, 31% on O and 10% on B"}, {"frequency_cm-1": 106, "part_pm_per_V": 0.87, "kinetic_energy": "79% on Sn and 16% on O"}]}, "of_the_largest_n3r_over_the_permittivity": {"light_polarised": "at θ = 28° from z and φ = 0° from x", "field": "at θ = 29° from z and φ = 0° from x", "refractive_index": 1.927, "r_pm_per_V": 6.09, "electrons_part_pm_per_V": 0.2, "ions_part_pm_per_V": 5.89, "clamped_permittivity_along_the_field": 15.8, "vibrations_that_give_most": [{"frequency_cm-1": 135, "part_pm_per_V": 3.3, "kinetic_energy": "59% on Sn, 31% on O and 10% on B"}, {"frequency_cm-1": 54, "part_pm_per_V": 1.69, "kinetic_energy": "96% on Sn"}]}, "r_pm_per_V": {"r33": 6.34, "r42": 6.11, "r13": 4.3, "r51": 2.34, "r23": 0.79}, "electrons_parts_pm_per_V": {"r33": -0.17, "r42": 0.58, "r13": 0.5, "r51": 0.51, "r23": 0.57}, "ions_parts_pm_per_V": {"r33": 6.51, "r42": 5.53, "r13": 3.8, "r51": 1.83, "r23": 0.23}, "refractive_indices_for_light_polarised": {"along a": 1.947, "along b": 1.938, "along c": 1.921}}, "structure": {"cell": {"a": 10.872, "b": 4.451, "c": 4.237}, "sites": [["Sn", "2a", 0, 0.1705, 0], ["B", "4b", 0.1227, 0.6721, 0.445], ["B", "4b", 0.2489, 0.8238, 0.9143], ["O", "2a", 0, 0.768, 0.3361], ["O", "4b", 0.1382, 0.7273, 0.7744], ["O", "4b", 0.143, 0.3591, 0.3645], ["O", "4b", 0.2189, 0.8713, 0.2684]], "relaxed_in": "r²SCAN", "starting_structure": "a measured one from the Crystallography Open Database"}, "ground_state": {"method": "r²SCAN", "program": "dft", "energy_above_hull_meV_per_atom": 0, "magnetic_order": "none"}, "notes_on_the_results": {"notes": ["The electrons' response keeps r²SCAN's own gap, which is about 4.1 eV on its k-mesh, though a mesh can miss the band edges. The cell is clamped, as above its acoustic resonances, so the part that a piezoelectric strain adds is left out.", "The product n³r is largest for about the same light and field as r."]}, "run_times": {"this_property": ["r²SCAN DFPT Raman tensors and χ⁽²⁾ with their ground state (24 atoms, 32 k-points, 60-point k-mesh for the density and further k-points of its own for the field's response): 59 s on 16 vCPUs (AMD EPYC).", "r²SCAN DFPT Γ-point phonons, permittivity and Born charges with their ground state (24 atoms, 60 k-points, further k-points of its own for the field's response): 56 s on 16 vCPUs (AMD EPYC).", "Together these used 31 vCPU-minutes."]}}